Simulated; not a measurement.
{"formula": "LaCoAl4", "space_group": "Pmma", "property": "optical response and colour of a metal", "method": {"name": "r²SCAN", "program": "dft", "known_error": "In our tests on 21 metals, its reflectance near 633 nm missed the measured one by 4 percentage points in the median, but by 19 to 28 in copper, TiN and AuAl₂, and in an earlier test by 38 in VN."}, "notes": ["The spectrum is that of independent particles, without local fields or spin–orbit coupling. The free electrons' damping isn't calculated, but taken as 0.1 eV. The transitions between bands are smeared by 0.1 eV, and their lifetimes, which would smooth peaks and dips, are left out.", "A reflectance is a flat surface's at normal incidence, and the colour is that of its mirror reflection in daylight. They and ε are means over polarisations. The film is free-standing and has that mean ε, and the sunlight is AM1.5G. The sphere is far smaller than the wavelength, and a value for a range is a mean over photon energy.", "r²SCAN misplaces the f levels of La, so the transitions from or to them are unreliable.", "The lowest plasmon is taken as the first energy at which ε₁ rises through zero with an ε₂ under 2, or under 5 if that zero is sharp. The strongest peak of energy loss can lie far higher. Over 8 eV ε₁ often grazes zero, so the plasmon can be many eV wide, and another zero could have counted. Its energy hasn't been tested against measurement."], "values": {"unscreened_plasma_energy_of_free_electrons_eV": 1.77, "least_unscreened_plasma_energy_over_polarisations_eV": 1.6, "polarisation_of_plasmon_and_onset": "along c", "lowest_plasmon_eV": 14.47, "interband_onset_eV": null, "reflectance_percent": {"450 nm": 53, "550 nm": 57, "633 nm": 57, "650 nm": 57}, "permittivity_at_633_nm": {"ε1": 3.4, "ε2": 27}, "interband_ε2": {"0.5 eV": 20, "0.75 eV": 22, "1 eV": 29, "1.25 eV": 42, "1.5 eV": 41, "2 eV": 27, "3 eV": 19, "5 eV": 8.3}, "colour_CIELAB": {"L*": 80, "a*": -1, "b*": 3, "C*": 3}, "sunlight_absorbed_by_an_opaque_piece_percent": 43, "daylight_through_a_10_nm_film_percent": 17, "width_of_hyperbolic_range_eV": 0.0, "absorption_of_a_small_sphere_in_water_um2_per_um3": {"400 to 700 nm": 11, "700 to 1350 nm": 2.9}, "mean_interband_ε2_from_800_to_2500_nm": 32}, "structure": {"cell": {"a": 7.667, "b": 4.038, "c": 7.01}, "sites": [["La", "2e", 0.25, 0, 0.3898], ["Co", "2e", 0.25, 0, 0.8208], ["Al", "2a", 0, 0, 0], ["Al", "2f", 0.25, 0.5, 0.0451], ["Al", "4j", 0.0719, 0.5, 0.7144]], "relaxed_in": "r²SCAN", "starting_structure": "a measured one from the Crystallography Open Database"}, "ground_state": {"method": "r²SCAN", "program": "dft", "energy_above_hull_meV_per_atom": 0, "magnetic_order": "none"}, "notes_on_the_results": {"notes": ["The free electrons' plasma energy is 1.77 eV (1.8 along a, 1.6 along b and 1.9 along c). The plasmon is given for light polarised along c, where the crystal conducts best. That polarisation's ε₁ first rises through zero at 0.33 eV, but with an ε₂ of 32 that is too damped to count as a plasmon. The lowest zero that is sharp, or has little loss, is the plasmon at 14.47 eV.", "Up to 8 eV, the mean ε₂ of the transitions between bands has a local peak of 46 at 1.4 eV. For light polarised along c, the ε₂ of the transitions between bands is already over 1 at 0.3 eV, the lowest energy that is looked at, so no onset is given. A clear window, in which it stays under 1 just above the plasmon, is looked for only where the plasmon lies under 5 eV.", "At 633 nm, depending on the polarisation, it reflects 57% along a, 54% along b and 60% along c, a contrast of 6 points.", "The absorption of a small sphere of it in water has no strong, clear peak between 0.5 and 5 eV, but rises to 61 μm² per μm³ by 5 eV. The sphere's plasmon needs ε₁ near −3.5 and a small ε₂.", "From 2.22 eV to 3.14 eV, ε₁ is negative for one polarisation and positive for another, and that is the widest of several such stretches. But to count as hyperbolic it has to be larger in size than ε₂ in both, and no such range is 0.05 eV wide. Within that stretch it comes nearest at 2.31 eV, where ε is 1.8 + 23i along a, 3.2 + 25i along b and −3.5 + 25i along c."]}, "run_times": {"this_property": ["r²SCAN single point with independent-particle optics (12 atoms, 300 k-points, 98 empty bands): 21 min on 4 vCPUs (AMD EPYC)."]}}